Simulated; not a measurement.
{"formula": "NdBi2O4I", "space_group": "P4/mmm", "property": "electronic permittivity and Born charges", "method": {"name": "HSE06 perturbation theory, with the ions held, on the structure from r²SCAN", "program": "our DFT code", "known_error": "In our tests of HSE06 on 19 crystals without moments, the electronic permittivity was typically 2% from the measured one, and at worst 35% too low, but no tested crystal had 4f in the core."}, "notes": ["The indices and the reflectance, at normal incidence, hold well below the gap and above the vibrations, and the polarisability is by Clausius and Mossotti's relation. A single permittivity is a mean over directions, and the single index and the reflectance follow from the mean electronic permittivity. The principal indices are listed lowest first, and the birefringence is their spread.", "Tensors have x along a and y in the plane of a and b, and a Born tensor is that of the atom at its site's listed position, with a row for each direction of the field.", "The structure's stability wasn't tested in HSE06.", "The values leave out spin–orbit coupling.", "The remaining notes are on the crystal's structure and ground state.", "Nd is calculated as trivalent, with its 4f electrons held in the core, so their moment and levels are left out. Its PAW file is pslibrary's, regenerated with an added f projector that was set by agreement with VASP.", "The gap in r²SCAN is typically 20 to 30% too narrow, by our tests.", "With spin–orbit coupling a gap in r²SCAN is usually too narrow, so it needn't be nearer the real one than the gap without.", "The ground state's values with spin–orbit coupling are our DFT code's without it, plus the changes that VASP finds in r²SCAN, since our DFT code can't add it with our PAW files that hold 4f electrons in the core."], "caution": "The crystal's structure or ground state is in some doubt; see the notes after the results.", "values": {"electronic_permittivity": 5.74, "refractive_index": 2.4, "principal_refractive_indices": [2.253, 2.465, 2.465], "birefringence": 0.212, "reflectance_below_the_gap": 0.169, "electronic_polarisability_Å3_per_formula_unit": 22.5, "electronic_permittivity_tensor": [[6.08, 0, 0], [0, 6.08, 0], [0, 0, 5.08]], "born_charges_e": [{"site": "Nd", "mean": 4.43, "tensor": [[3.76, 0, 0], [0, 3.76, 0], [0, 0, 5.75]]}, {"site": "Bi", "mean": 4.58, "tensor": [[5.39, 0, 0], [0, 5.39, 0], [0, 0, 2.94]]}, {"site": "O", "mean": -2.94, "tensor": [[-4.13, 0, 0], [0, -2.24, 0], [0, 0, -2.46]]}, {"site": "I", "mean": -1.8, "tensor": [[-1.82, 0, 0], [0, -1.82, 0], [0, 0, -1.76]]}]}, "structure": {"cell": {"a": 3.978, "c": 9.744}, "sites": [["Nd", "1a", 0, 0, 0], ["Bi", "2h", 0.5, 0.5, 0.2587], ["O", "4i", 0, 0.5, 0.1499], ["I", "1b", 0, 0, 0.5]], "relaxed_in": "r²SCAN", "starting_structure": "a measured one from the Crystallography Open Database"}, "ground_state": {"method": "r²SCAN", "program": "our DFT code", "energy_above_hull_meV_per_atom": 0, "magnetic_order_without_4f_moments": "none"}, "notes_on_the_results": {"notes": ["The remaining notes are on the crystal's structure and ground state.", "The ground state's band edges weren't searched for again with spin–orbit coupling, so its gap with that may be too wide."]}, "run_times": {"this_property": ["Our DFT code, HSE06 single point (8 atoms, 32 k-points): 22 s on 16 vCPUs (AMD EPYC).", "Our DFT code, HSE06 DFPT permittivity and Born charges with their ground state (8 atoms, 32 k-points, 128-point k-mesh for the field's response in a reduced basis, 864-point k-mesh for the sum of the electric susceptibility, 18-point k-mesh for the exact exchange in that response): 7.7 min on 32 vCPUs (AMD EPYC).", "Together these used 4.2 vCPU-hours."]}}